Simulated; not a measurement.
{"formula": "AgScSnSeS2", "space_group": "Cmcm", "property": "orbital make-up of the electronic states", "method": {"name": "r²SCAN, with Löwdin's projections of the states", "program": "our DFT code", "known_error": "In our tests on 61 crystals, our DFT code and VASP agreed within 0.05 eV on a centre and 1 point on a share nine times in ten, but another choice of orbitals often changes a share by 10 to 60% of itself, and typically moves a centre by 0.1 eV, or by 0.3 for an early metal's d and 0.7 for a metal's p."}, "notes": ["Our DFT code projects the states on free atoms' orbitals, made orthogonal by Löwdin's method, and our own script averages over energy, so counts and shares are approximate.", "A shell's centre is the mean energy of the middle 80% of its filled states, over all its element's atoms, and its marks are the means around their 10% and 90% points. Its count includes its share of the bonds, so a formally empty shell has one too.", "Energies are from the valence-band top, and states are counted down to −12 eV, or −17 for Sc 3d, Sn 5s, Sn 5p, Se 4p and S 3p. A shell may have gaps between its marks, so its centre is a mean and needn't be a level. Weight in a distant band can pull a mark far out, and the centre too.", "The shares of the highest filled and the lowest empty state are means over any states that are degenerate with them. Those within 0.3 eV can differ, since a flatter band nearby can outweigh that state.", "The rest of the states lies in shells that aren't named, such as most elements' outer s, or in no orbital, as between the atoms. Most metals' empty p shells aren't projected on, so their neighbours' counts and shares take in part of that weight.", "The d shell of Sc is wide enough to take in part of the neighbours' states, so its weight in the filled states can be too high.", "These states are calculated without spin–orbit coupling, which would split Se 4p and Sn 5p.", "The remaining notes are on the crystal's structure and ground state.", "r²SCAN puts Cu's and Ag's filled d levels too high, so such a compound's gap is typically 0.6 to 1.1 eV too narrow, and can close."], "structure": {"cell": {"a": 3.821, "b": 14.02, "c": 10.424}, "sites": [["Ag", "4c", 0, 0.3455, 0.25], ["Sc", "4a", 0, 0, 0], ["Sn", "4c", 0, 0.6809, 0.25], ["Se", "4c", 0, 0.0429, 0.25], ["S", "8f", 0, 0.375, 0.0193]], "relaxed_in": "r²SCAN", "starting_structure": "a calculated one from the Open Quantum Materials Database"}, "values": {"filled_shells": {"Ag 4d": {"electrons_per_atom": 9.7, "centre_eV": -4.14, "lower_mark_eV": -4.9, "upper_mark_eV": -2.5}, "Sc 3d": {"electrons_per_atom": 1.6, "centre_eV": null, "lower_mark_eV": null, "upper_mark_eV": -1.3}, "Sn 5s": {"electrons_per_atom": 1.8, "centre_eV": -6.1, "lower_mark_eV": -9.1, "upper_mark_eV": -1.0}, "Sn 5p": {"electrons_per_atom": 1.8, "centre_eV": null, "lower_mark_eV": null, "upper_mark_eV": -1.4}, "Se 4p": {"electrons_per_atom": 4.6, "centre_eV": -3.23, "lower_mark_eV": -5.8, "upper_mark_eV": -1.3}, "S 3p": {"electrons_per_atom": 4.8, "centre_eV": -2.4, "lower_mark_eV": -4.7, "upper_mark_eV": -0.9}}, "shares_within_0.3_eV_of_the_valence_band_top_percent": {"S 3p": 37, "Se 4p": 19, "Ag 4d": 15, "Sn 5s": 12, "Sn 5p": 9, "Sc 3d": 4, "the rest": 4}, "shares_within_0.3_eV_of_the_conduction_band_bottom_percent": {"Sn 5p": 38, "Sc 3d": 24, "Se 4p": 11, "S 3p": 7, "Ag 4d": 3, "Sn 5s": 1, "the rest": 15}, "shares_of_the_highest_filled_state_percent": {"S 3p": 40, "Ag 4d": 19, "Sn 5p": 17, "Sn 5s": 10, "Se 4p": 8, "the rest": 5}, "shares_of_the_lowest_empty_state_percent": {"Sn 5p": 36, "Sc 3d": 29, "Se 4p": 10, "S 3p": 6, "Ag 4d": 3, "Sn 5s": 1, "the rest": 17}}, "ground_state": {"method": "r²SCAN", "program": "our DFT code", "energy_above_hull_meV_per_atom": 88, "magnetic_order": "none"}, "notes_on_the_results": {"notes": ["Part of Sc 3d lies far down, among the s bands, which pull its lower mark down to −9.6 eV, and can pull its centre too, which comes out at −3.02 eV, so neither is given as a value.", "Part of Sn 5p lies far down, among the s bands, which pull its lower mark down to −11.6 eV, and can pull its centre too, which comes out at −4.10 eV, so neither is given as a value."]}, "run_times": {"this_property": ["Our DFT code, r²SCAN single point with density of states (12 atoms, 192 k-points, 1,350-point k-mesh for the density of states): 42 s on 16 vCPUs (AMD EPYC)."]}}